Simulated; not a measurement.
{"formula": "Sc2Zn3In3", "space_group": "Pm", "property": "plasma frequency and Fermi velocity", "method": {"name": "r²SCAN", "program": "The DFT code and BoltzTraP2 26.3.1", "known_error": "In our tests on 28 metals, its plasma frequencies missed the measured ones by 13% in the median and were mostly too high, most of all in the magnets Fe and FeSn, at 1.7 and 2.6 times the measured."}, "notes": ["BoltzTraP2 interpolated the bands from 392 irreducible k-points. The sums over the Fermi surface are at 300 K, without spin–orbit coupling. The plasma frequency is Drude's, unscreened. All electrons are taken to have one mean free path λ, which isn't calculated. Correlations that make electrons heavier are left out."], "structure": {"cell": {"a": 6.117, "b": 4.632, "c": 6.161, "beta": 117.28}, "sites": [["Sc", "1a", 0, 0, 0], ["Sc", "1b", 0.3195, 0.5, 0.6786], ["Zn", "1a", -0.002, 0, 0.4878], ["Zn", "1a", 0.4832, 0, 0.5216], ["Zn", "1b", 0.8548, 0.5, 0.1944], ["In", "1a", 0.5268, 0, 0.0237], ["In", "1b", 0.3334, 0.5, 0.1944], ["In", "1b", 0.8159, 0.5, 0.6551]], "relaxed_in": "r²SCAN", "starting_structure": "a calculated one from the Open Quantum Materials Database"}, "values": {"plasma_frequency_eV": 4.49, "rms_fermi_velocity_1e5_m_per_s": 6.77, "resistivity_times_mean_free_path_1e-16_ohm_m2": 17.4, "lowest_plasma_frequency_eV": 4.26, "highest_plasma_frequency_eV": 4.69, "resistivity_times_mean_free_path_along_best_axis_1e-16_ohm_m2": 17.0, "resistivity_times_mean_free_path_along_worst_axis_1e-16_ohm_m2": 17.7}, "ground_state": {"method": "r²SCAN", "program": "dft", "energy_above_hull_meV_per_atom": 76, "magnetic_order": "none"}, "notes_on_the_results": {"notes": ["The plasma frequency is 4.69 eV along a, 4.52 normal to the ab plane and 4.26 along b, with a root mean square of 4.49. On their own k-mesh, these sums have 0.33 states per eV and atom at the Fermi level.", "The resistivity times λ is 17.0 × 10⁻¹⁶ Ω m² at 8° from the normal to the bc plane, 17.5 along b and 17.7 at 8° from c, with a harmonic mean of 17.4."]}, "run_times": {"this_property": ["r²SCAN single point with band energies, 3 runs (8 atoms, 308 k-points): from 10 s (bands at 148 k-points) to 20 s (bands at 320 k-points) on 16 vCPUs (AMD EPYC), summing to 47 s.", "BoltzTraP2, band interpolation and Boltzmann transport, 2 runs (8 atoms, 4 bands): 6 s (148 irreducible k-points) and 6 s (392 irreducible k-points) on 4 vCPUs (AMD EPYC).", "Together these used 13 vCPU-minutes."]}}